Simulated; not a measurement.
{"formula": "Cu3ZnF8", "space_group": "P1", "property": "magnetic ground state among collinear orders", "method": {"name": "r²SCAN", "program": "dft", "known_error": "On insulators without a U in our tests, it told rightly whether a magnet has a net moment or is an antiferromagnet in 124 of 135, missed measured ordered moments by 0.4 μB on average, and gave an order to 9 of 22 that really have none. Its competing phases and elements may have used any of our builds. Put on one zero, their energies agreed within 0.13 meV per atom in nine of ten, but about one magnetic run in fifty ended in another state."}, "notes": ["The moments are spins alone, and a site's is that within a sphere whose radius is about 0.4 of its atom's shortest bond.", "A label such as Cu1 counts that element's sites, in the structure's order."], "caution": "Some of these results are doubtful; see the notes after them.", "structure": {"cell": {"a": 3.733, "b": 6.613, "c": 6.81, "alpha": 62.19, "beta": 87.75, "gamma": 82.53}, "sites": [["Cu", "1a", 0, 0, 0], ["Cu", "1a", 0.014, 0.7899, 0.579], ["Cu", "1a", 0.4603, 0.4783, 0.9892], ["Zn", "1a", 0.478, 0.2733, 0.5674], ["F", "1a", 0.0639, 0.7331, 0.8764], ["F", "1a", 0.415, 0.5275, 0.682], ["F", "1a", 0.4708, 0.4815, 0.2596], ["F", "1a", 0.4974, 0.0236, 0.9585], ["F", "1a", 0.5649, 0.9824, 0.5353], ["F", "1a", 0.9132, 0.3025, 0.0433], ["F", "1a", 0.985, 0.2144, 0.6696], ["F", "1a", 0.9953, 0.7992, 0.307]], "relaxed_in": "r²SCAN", "starting_structure": "a calculated one from the Alexandria database"}, "values": {"magnetic_order": "antiferromagnetic", "kind_of_order_is_decided_in_this_method": true, "net_moment_μB_per_formula_unit": 0.0, "site_moments_μB": {"Cu1": [0.75, -0.75], "Cu2": [0.73, -0.73], "Cu3": [0.75, -0.75], "F3": [0.06, -0.06], "F5": [0.06, -0.06], "F6": [0.07, -0.07], "F7": [0.03, -0.03]}, "list_of_orders": [{"order": "the ground state's order (spins opposed in all of the Cu2–Cu3 pairs at 2.99 Å, none at 3.41 Å, none of the Cu1–Cu3 pairs at 3.49 Å, all of the Cu1–Cu2 pairs at 3.52 Å, all of the Cu1–Cu3 pairs at 3.68 Å and all of the Cu1–Cu1 pairs at 3.73 Å)", "energy_meV_per_magnetic_atom": -20}, {"order": "spins opposed in all of the Cu2–Cu3 pairs at 2.99 Å, none at 3.41 Å, none of the Cu1–Cu3 pairs at 3.49 Å, all of the Cu1–Cu2 pairs at 3.52 Å, none of the Cu1–Cu3 pairs at 3.68 Å and all of the Cu1–Cu1 pairs at 3.73 Å", "energy_meV_per_magnetic_atom": -19.3}, {"order": "spins opposed in all of the Cu2–Cu3 pairs at 2.99 Å, none at 3.41 Å, all of the Cu1–Cu3 pairs at 3.49 Å, all of the Cu1–Cu2 pairs at 3.52 Å, all of the Cu1–Cu3 pairs at 3.68 Å and all of the Cu1–Cu1 pairs at 3.73 Å", "energy_meV_per_magnetic_atom": -18.2}, {"order": "parallel spins", "energy_meV_per_magnetic_atom": 0}]}, "ground_state": {"method": "r²SCAN", "program": "dft", "energy_above_hull_meV_per_atom": 75}, "notes_on_the_results": {"notes": ["By their coarse meshes of k-points, the list's energies can be several meV off.", "The crystal's relaxation began in space group Cm with 12 atoms in the primitive cell, and didn't keep that symmetry.", "Spins are opposed in all of the Cu2–Cu3 pairs at 2.99 Å and in none at 3.41 Å. The spins form (101) layers 1.6 Å apart, two up and two down. The pairs that F bridges at over 140° are Cu–F–Cu at 3.52 Å (143°) and 3.73 Å (165°), all opposed.", "This is the lowest state found from 49 collinear starts. The list's distances and energies, per Cu, are from rougher runs with fewer k-points, on one structure close to the final one. With the two compared states relaxed and with the full k-points, this state lies 16.3 meV per Cu below parallel spins. The list leaves out further states.", "Parallel spins end 28 meV per Cu lower from a later start than from their first one, which may come from another structure, other moments or another filling of the orbitals.", "Without a U, the gap in r²SCAN of a compound with moments on an open d shell can be several times too narrow."]}}